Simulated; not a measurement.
{"formula": "BaIr2In9", "space_group": "P6/mmm", "property": "electric field gradients and quadrupole couplings", "method": {"name": "r²SCAN", "program": "dft", "known_error": "These runs use's own PAW data, which differ from the ground state's."}, "notes": ["The gradients are for atoms at rest. Vzz is the tensor's principal value of largest size. A coupling is the size of eQVzz/h, for the isotope's tabulated quadrupole moment Q (Stone, IAEA, INDC(NDS)-0833, 2021). A site's number counts its element's sites in the structure's order.", "Spin–orbit coupling is left out, which can move the gradients at and beside Ir and In. In our tests it moved some heavy elements' by next to nothing, and Bi's in Bi₂Se₃ by over half.", "At Ba, In1 and In2, a coarser mesh of k-points may change the gradient by up to a quarter, or by 0.04 × 10²¹ V/m² where it is small."], "caution": "Some of these results are doubtful; see the notes after them.", "structure": {"cell": {"a": 8.92, "c": 4.33}, "sites": [["Ba", "1a", 0, 0, 0], ["Ir", "2c", "1/3", "2/3", 0], ["In", "3f", 0.5, 0, 0], ["In", "6m", 0.2075, 0.415, 0.5]], "relaxed_in": "r²SCAN", "starting_structure": "a measured one from the Crystallography Open Database"}, "values": {"sites": {"Ba": {"Vzz_1e21_V_per_m2": -0.66, "asymmetry": 0.0, "isotope": "137Ba", "quadrupole_coupling_size_MHz": 3.74, "highest_NQR_line_MHz": 1.87}, "Ir": {"Vzz_1e21_V_per_m2": -1.0, "asymmetry": 0.0, "Vzz_axis": "along c", "isotope": "191Ir", "quadrupole_coupling_size_MHz": 19.8, "highest_NQR_line_MHz": 9.89}, "In1": {"Vzz_1e21_V_per_m2": -34.5, "asymmetry": 0.29, "isotope": "115In", "quadrupole_coupling_size_MHz": 643, "highest_NQR_line_MHz": 106}, "In2": {"Vzz_1e21_V_per_m2": 5.44, "asymmetry": 0.03, "isotope": "115In", "quadrupole_coupling_size_MHz": 101, "highest_NQR_line_MHz": 16.9}}}, "ground_state": {"method": "r²SCAN", "program": "dft", "energy_above_hull_meV_per_atom": 0, "magnetic_order": "none"}, "notes_on_the_results": {"notes": ["At Ir, a coarser mesh of k-points changes the gradient by 6%.", "By Löwdin's projections in the DFT code, Ir's d orbitals hold 8.20 electrons, and dxy + dx²−y² − (dxz + dyz)/2 − dz² is −0.11, with z along the axis of Vzz. These counts move charge from anions to cations, so they compare only between sites with like neighbours, and to about 0.03 electron. A positive imbalance makes Vzz more positive, but uneven p orbitals, which aren't counted, often outweigh it.", "The gradient at Ir is less sure than the known error says."]}, "run_times": {"this_property": ["r²SCAN single point with electric field gradients (12 atoms, 735 k-points): 51 s on 4 vCPUs (Intel Xeon).", "r²SCAN single point with electric field gradients on a coarser k-mesh as a check (12 atoms, 432 k-points): 25 s on 4 vCPUs (Intel Xeon).", "r²SCAN single point (12 atoms, 432 k-points): 40 s on 4 vCPUs (AMD EPYC).", "Together these used 7.7 vCPU-minutes."]}}